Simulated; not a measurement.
{"formula": "Li2MgZnCl6", "space_group": "R3", "property": "effective masses", "method": {"name": "r²SCAN without spin–orbit coupling or phonons, as the bare bands' conductivity masses, averaged over each edge's carriers at 300 K", "program": "The DFT code and BoltzTraP2 26.3.1", "known_error": "We have no test on bands as narrow as its holes', whose masses depend strongly on the functional, and whose real carriers often hop as small polarons, while in our tests the electrons' masses of 12 semiconductors were 8% off HSE06's."}, "notes": ["A carrier's mass is the harmonic mean over directions.", "The distance to the next band is the least at one k-point, among the states within 0.1 eV of the edge.", "Coordinates of k are in the reciprocal axes of the conventional cell.", "The remaining notes are on the crystal's structure and ground state.", "The gap of a halide in r²SCAN is typically 25 to 35% too narrow, by our tests."], "structure": {"cell": {"a": 6.274, "c": 17.167}, "sites": [["Li", "3a", 0, 0, 0], ["Li", "3a", 0, 0, 0.497], ["Mg", "3a", 0, 0, 0.6922], ["Zn", "3a", 0, 0, 0.1941], ["Cl", "9b", 0.0236, 0.344, 0.2648], ["Cl", "9b", 0.0265, 0.6761, 0.7662]], "relaxed_in": "r²SCAN", "starting_structure": "a calculated one from the Alexandria database"}, "values": {"electron_mass_mₑ": 0.64, "electron_masses_by_direction_mₑ": {"in the ab plane": 0.68, "along c": 0.57}, "electron_density_of_states_mass_mₑ": 0.61, "effective_density_of_conduction_states_at_300_K_per_cm3": 1.2e+19, "conduction_bottom_at": "Γ", "distance_to_the_next_conduction_band_eV": 2.64, "hole_mass_mₑ": 3.1, "hole_masses_by_direction_mₑ": {"in the ab plane": 4.1, "along c": 2.1}, "hole_density_of_states_mass_mₑ": 7.9, "effective_density_of_valence_states_at_300_K_per_cm3": 5.6e+20, "valence_top_at": "near k = (0.17, 0.13, 0.07)", "distance_to_the_next_valence_band_eV": 0.0}, "ground_state": {"method": "r²SCAN", "program": "dft", "energy_above_hull_meV_per_atom": 43, "magnetic_order": "none"}, "run_times": {"this_property": ["r²SCAN single point with band energies, 2 runs (10 atoms, 4×4×4 k-mesh): 6 s (bands at 1 k-point) and 13 s (bands at 56 k-points) on 4 vCPUs (Intel Xeon).", "r²SCAN single point with band energies, 4 runs (10 atoms, 4×4×4 k-mesh): from 8 s to 15 s (both of those: bands at 320 k-points) on 16 vCPUs, summing to 50 s.", "BoltzTraP2, band interpolation and Boltzmann transport (10 atoms, 8 bands, 563 irreducible k-points): 11 s on 4 vCPUs (AMD EPYC).", "Together these used 15 vCPU-minutes."]}}